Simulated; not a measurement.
{"formula": "BaCuIn6", "space_group": "P4/mmm", "property": "optical response and colour of a metal", "method": {"name": "r²SCAN", "program": "dft", "known_error": "In our tests on 21 metals, its reflectance near 633 nm missed the measured one by 4 percentage points in the median, but by 19 to 28 in copper, TiN and AuAl₂, and in an earlier test by 38 in VN."}, "notes": ["The spectrum is that of independent particles, without local fields or spin–orbit coupling. The free electrons' damping isn't calculated, but taken as 0.1 eV. The transitions between bands are smeared by 0.1 eV, and their lifetimes, which would smooth peaks and dips, are left out.", "A reflectance is a flat surface's at normal incidence, and the colour is that of its mirror reflection in daylight. They and ε are means over polarisations. The film is free-standing and has that mean ε, and the sunlight is AM1.5G. The sphere is far smaller than the wavelength, and a value for a range is a mean over photon energy. The dip is the lowest clear local minimum from 390 to 750 nm, and its place is only rough.", "The lowest plasmon is taken as the first energy at which ε₁ rises through zero with an ε₂ under 2, or under 5 if that zero is sharp. The strongest peak of energy loss can lie far higher. Over 8 eV ε₁ often grazes zero, so the plasmon can be many eV wide, and another zero could have counted. Its energy hasn't been tested against measurement."], "structure": {"cell": {"a": 4.864, "c": 8.945}, "sites": [["Ba", "1a", 0, 0, 0], ["Cu", "1b", 0, 0, 0.5], ["In", "2h", 0.5, 0.5, 0.156], ["In", "4i", 0, 0.5, 0.3381]], "relaxed_in": "r²SCAN", "starting_structure": "a calculated one from the Alexandria database"}, "values": {"unscreened_plasma_energy_of_free_electrons_eV": 4.56, "least_unscreened_plasma_energy_over_polarisations_eV": 3.58, "polarisation_of_plasmon_and_onset": "across c", "lowest_plasmon_eV": 10.91, "interband_onset_eV": null, "reflectance_percent": {"450 nm": 65, "550 nm": 62, "633 nm": 63, "650 nm": 62}, "permittivity_at_633_nm": {"ε1": -5.4, "ε2": 26}, "dip_in_reflectance": {"wavelength_nm": 720, "reflectance_percent": 60}, "interband_ε2": {"0.5 eV": 101, "0.75 eV": 42, "1 eV": 38, "1.25 eV": 29, "1.5 eV": 25, "2 eV": 25, "3 eV": 15, "5 eV": 3.4}, "plasmonic_quality_−ε1/ε2_at_633_nm": 0.21, "colour_CIELAB": {"L*": 83, "a*": 1, "b*": -2, "C*": 2}, "sunlight_absorbed_by_an_opaque_piece_percent": 33, "daylight_through_a_10_nm_film_percent": 18, "width_of_hyperbolic_range_eV": 0.0, "absorption_of_a_small_sphere_in_water_um2_per_um3": {"400 to 700 nm": 12, "700 to 1350 nm": 4.5}, "mean_interband_ε2_from_800_to_2500_nm": 40}, "ground_state": {"method": "r²SCAN", "program": "dft", "energy_above_hull_meV_per_atom": 26, "magnetic_order": "none"}, "notes_on_the_results": {"notes": ["The free electrons' plasma energy is 4.56 eV (5.0 across c and 3.6 along c). The plasmon is given for light polarised across c, where the crystal conducts best. With the transitions between bands, the lowest plasmon lies at 10.91 eV, where that polarisation's ε₁ rises through zero and ε₂, with the free electrons' part, is 0.34.", "For light polarised across c, the ε₂ of the transitions between bands is already over 1 at 0.3 eV, the lowest energy that is looked at, so no onset is given. A clear window, in which it stays under 1 just above the plasmon, is looked for only where the plasmon lies under 5 eV.", "At 633 nm, by axis, ε is −11 + 25i across c and 6.4 + 28i along c. Depending on the polarisation, it reflects 67% across c and 56% along c, a contrast of 11 points.", "The absorption of a small sphere of it in water has no strong, clear peak between 0.5 and 5 eV, but rises to 131 μm² per μm³ by 5 eV. The sphere's plasmon needs ε₁ near −3.5 and a small ε₂.", "From 0.72 eV to 2.36 eV, ε₁ is negative for one polarisation and positive for another. But to count as hyperbolic it has to be larger in size than ε₂ in both, and no such range is 0.05 eV wide. Within that stretch it comes nearest at 1.83 eV, where ε is −7.9 + 26i across c and 7.9 + 26i along c."]}, "run_times": {"this_property": ["r²SCAN single point with independent-particle optics (8 atoms, 294 k-points, 147-point k-mesh for the optics, 118 bands, k·p interpolation between the k-points): 54 s on 4 vCPUs (AMD EPYC)."]}}